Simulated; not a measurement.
{"formula": "Eu2VO4", "space_group": "C2/m", "property": "Mössbauer parameters", "of": {"nucleus": "151Eu"}, "method": {"name": "r²SCAN", "program": "dft", "known_error": "In our tests its isomer shifts missed 26 measured ones by 1.3 mm/s on average, of a range of 14."}, "notes": ["The parameters are for atoms at rest. Velocities are for the γ ray of 21.54 keV. They are calculated without the U, on the structure and in the magnetic order that r²SCAN+U gave. The coupling is eQVzz, for the ground level's tabulated quadrupole moment Q of +903 mb (Stone, IAEA, INDC(NDS)-0833, 2021).", "The isomer shift is against EuF₃, from the density at the nucleus by a straight line that is fitted to the measured shifts of 26 sites. It spreads the shifts of Eu(II) about half as widely again as they are measured. For Eu(III) it has held only in oxides and a fluoride. Beside Cl and Br, r²SCAN left that ion partly divalent, and its shift 4 mm/s too low. We haven't compared this nucleus's calculated couplings with measured ones.", "Spin–orbit coupling is left out, which can move the gradients at and beside Eu. In our tests it moved some heavy elements' by next to nothing, and Bi's in Bi₂Se₃ by over half.", "The gradients are those of the magnetic state, whose order, uneven filling of the orbitals or slight distortion can give a site a gradient or an asymmetry that the structure's symmetry forbids.", "In a metal, Eu that is really trivalent or of intermediate valence can come out too nearly divalent, with a shift that is several mm/s too low.", "The remaining notes are on the crystal's structure and ground state.", "r²SCAN can make the volume of a compound of divalent Eu 5% too small.", "r²SCAN+U can choose the wrong magnetic order, or give one to a crystal that really has none.", "With a U, an order of the d orbitals can distort a crystal far more than it really does."], "caution": "The crystal's structure or ground state is in some doubt; see the notes after the results.", "structure": {"cell": {"a": 13.006, "b": 3.769, "c": 3.855, "beta": 106.98}, "sites": [["Eu", "4i", 0.3555, 0, 0.3544], ["V", "2a", 0, 0, 0], ["O", "2b", 0, 0.5, 0], ["O", "2c", 0, 0, 0.5], ["O", "4i", 0.1677, 0, 0.1689]], "relaxed_in": "r²SCAN+U (U = 1 eV on V)", "starting_structure": "a measured one from the Crystallography Open Database"}, "values": {"sites": {"Eu": {"isomer_shift_mm_per_s": -8.7, "quadrupole_coupling_mm_per_s": null}}}, "ground_state": {"method": "r²SCAN+U", "program": "dft", "energy_above_hull_meV_per_atom": 0, "magnetic_order": "ferromagnetic", "kind_of_order_is_decided_in_this_method": false}, "notes_on_the_results": {"notes": ["At Eu the calculation gives a quadrupole coupling eQVzz of −16.69 mm/s, from Vzz = −13.3 towards a neighbouring O and η = 0.02, with Vzz in 10²¹ V/m².", "No quadrupole coupling is given as a value, since the f shell isn't half full, and this calculation can't be relied on for which of its orbitals are filled.", "No hyperfine field is given, since in our tests at Eu and Gd its contact part was 3 to 8 times the whole measured field.", "The remaining notes are on the crystal's structure and ground state.", "The crystal's structure is within 0.1 Å of space group I4/mmm.", "The crystal's relaxation began in space group I4/mmm with 7 atoms in the primitive cell, and didn't keep that symmetry.", "Learned potentials relaxed some other structures of this formula and put them higher, and DFT didn't calculate them, so one may still be lower.", "The lowest calculated mixture of competing phases rests on the fitted energy of V, with which that metal's compounds are usually off by 0.1 eV for each of its atoms, and seldom by over 0.3. Alloys and other metal-rich compounds of V are left out in r²SCAN+U, and one of them might lower the mixture.", "The magnetic order is undecided, since an order that lay near or below parallel spins in rougher runs has no final run on this structure.", "Relaxing the crystal in its magnetic order failed or led to another order, so its structure is not its own minimum.", "The electrons with a U may settle in several states, and this is the lowest that a search found in this cell.", "r²SCAN puts europium's filled 4f states too high, which often closes a gap, and then makes its magnetic order unreliable. In that functional the crystal's electrons nearly fill whole bands, so the real one may well be a semiconductor."]}, "run_times": {"this_property": ["r²SCAN single point (14 atoms, 60 k-points, spin-polarised): 52 s on 4 vCPUs (AMD EPYC).", "r²SCAN single point (14 atoms, 525 k-points, spin-polarised): 99 s on 16 vCPUs (AMD EPYC).", "r²SCAN single point with electric field gradients, 2 runs (14 atoms, spin-polarised): 67 s (525 k-points) and 2.4 min (1,125 k-points) on 16 vCPUs (AMD EPYC).", "Together these used 87 vCPU-minutes."]}}